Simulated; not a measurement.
{"formula": "LiCuPuSe3", "space_group": "Cmcm", "property": "effective masses", "method": {"name": "r²SCAN without spin–orbit coupling or phonons, as the bare bands' conductivity masses, averaged over each edge's carriers at 300 K", "program": "The DFT code and BoltzTraP2 26.3.1"}, "notes": ["A carrier's mass is the harmonic mean over directions.", "The distance to the next band is the least at one k-point, among the states within 0.1 eV of the edge.", "The moments are held in their order, which a real crystal may have lost at 300 K. Another order, even of nearly the same energy, can halve or double a heavy mass.", "Values are capped at 50 mₑ. A heavier mass is only rough, and the interpolation's noise can make it far too light.", "In reality an actinide's 5f bands are much changed by spin–orbit coupling and by correlation, which are left out, so the figures for any edge that is made of them are only a rough guide.", "The remaining notes are on the crystal's structure and ground state.", "A partly filled 5f shell has several states in r²SCAN, and a calculation can end in one that is up to 0.1 eV per atom above the lowest, with another gap and another ranking of the magnetic orders.", "r²SCAN puts the filled 5f levels of plutonium too high and the empty ones too low, so the real gap may be much wider than r²SCAN's.", "r²SCAN can choose the wrong magnetic order, or give one to a crystal that really has none."], "caution": "Some of these results are doubtful; see the notes after them.", "values": {"electron_mass_mₑ": 11, "electron_masses_by_direction_mₑ": {"along a": 4.8, "along c": 16, "along b": "over 50"}, "electron_density_of_states_mass_mₑ": 8.9, "effective_density_of_conduction_states_at_300_K_per_cm3": 6.7e+20, "distance_to_the_next_conduction_band_of_its_spin_eV": 0.0, "hole_mass_mₑ": 4.2, "hole_masses_by_direction_mₑ": {"along c": 1.8, "along a": 6.9, "along b": "over 50"}, "hole_density_of_states_mass_mₑ": 5.7, "effective_density_of_valence_states_at_300_K_per_cm3": 3.4e+20, "distance_to_the_next_valence_band_of_its_spin_eV": 0.09}, "structure": {"cell": {"a": 4.007, "b": 12.897, "c": 10.666}, "sites": [["Li", "4c", 0, 0.2243, 0.25], ["Cu", "4c", 0, 0.5221, 0.25], ["Pu", "4a", 0, 0, 0], ["Se", "4c", 0, 0.912, 0.25], ["Se", "8f", 0, 0.3597, 0.5765]], "relaxed_in": "r²SCAN", "starting_structure": "a calculated one from the Open Quantum Materials Database"}, "ground_state": {"method": "r²SCAN", "program": "dft", "energy_above_hull_meV_per_atom": 22, "magnetic_order": "antiferromagnetic"}, "notes_on_the_results": {"notes": ["Electrons: 4.77 mₑ along a, 15.5 along c and over 930 along b, with a harmonic mean of 10.9. Their density-of-states mass, with all bands and valleys, is 8.92 mₑ. At the edge's own wavevector, the next band of its spin lies 0.05 eV higher. Among the states within 0.1 eV of the edge, that vertical distance falls to zero.", "Holes: 1.81 mₑ along c, 6.86 along a and 100 along b, with a harmonic mean of 4.24. Their density-of-states mass, with all bands and valleys, is 5.71 mₑ. At the edge's own wavevector, the next band of its spin lies 0.18 eV lower. Among the states within 0.1 eV of the edge, that vertical distance falls to about 0.09 eV.", "The gap of these bands, 0.19 eV, is well under HSE06's, 0.66, so their edges may be other states than the real ones, or have other shapes.", "The magnetic cell is twice as large as the crystal's primitive cell. That folds the bands, so the next band can be the same one, brought from another wavevector.", "The remaining notes are on the crystal's structure and ground state.", "The ground state's moments on plutonium are the spins alone, without the orbital moments that spin–orbit coupling brings. The real moments on plutonium, and their order, may be quite different, or they may vanish.", "The ground state's band edges weren't searched for again with spin–orbit coupling, so its gap with that may be too wide."], "on_the_method": {"known_error": "We have no test on magnets or on bands as narrow as its electrons' and holes', whose masses depend strongly on the functional, and whose real carriers often hop as small polarons."}}, "run_times": {"this_property": ["r²SCAN single point with band energies, 9 runs (24 atoms, 90 k-points, spin-polarised): from 55 s (bands at 62 k-points) to 7.4 min (bands at 160 k-points) on 16 vCPUs, summing to 28 min.", "BoltzTraP2, band interpolation and Boltzmann transport (24 atoms, 32 bands, 469 irreducible k-points): 16 s on 4 vCPUs (AMD EPYC).", "Together these used 7.5 vCPU-hours."]}}